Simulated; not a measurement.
{"formula": "Pt6ZnIn", "space_group": "P4/mmm", "property": "Bader charges", "method": {"name": "r²SCAN, with Bader's analysis of the density", "program": "our DFT code", "known_error": "In our tests on over 100 crystals, our DFT code's and VASP's mean charges of an element differed by 0.01 e in the median, and by about 0.3 e at most, in perchlorates, where our DFT code's match a calculation with all the electrons."}, "notes": ["Sites are numbered by element in the order of the structure's list, and are given only where an element's atoms differ by 0.05 e or more.", "A Bader charge is not an oxidation state: in a salt it's usually smaller, and in an alloy it also counts how the atoms share the space.", "Our own script averages the atoms' charges, and gives any maximum of the density on a bond between two like atoms of a non-metal or metalloid to those atoms.", "Electrons between the atoms, as in an electride, count as an atom's unless the density has a maximum there.", "The values leave out spin–orbit coupling."], "values": {"mean_charges_e": {"Pt": -0.33, "Zn": 0.81, "In": 1.15}, "charges_of_unlike_sites_e": {"Pt1": -0.23, "Pt2": -0.43, "Pt3": -0.33}, "mean_basin_volumes_Å3": {"Pt": 16.9, "Zn": 9.8, "In": 12.6}}, "structure": {"cell": {"a": 3.96, "c": 7.895}, "sites": [["Pt", "1a", 0, 0, 0], ["Pt", "1b", 0, 0, 0.5], ["Pt", "4i", 0, 0.5, 0.2402], ["Zn", "1c", 0.5, 0.5, 0], ["In", "1d", 0.5, 0.5, 0.5]], "relaxed_in": "r²SCAN", "starting_structure": "a calculated one from the Alexandria database"}, "ground_state": {"method": "r²SCAN", "program": "our DFT code", "energy_above_hull_meV_per_atom": 6, "magnetic_order": "none"}, "run_times": {"this_property": ["Our DFT code, r²SCAN single point with Bader charges (8 atoms, 810 k-points): 28 s on 4 vCPUs (AMD EPYC)."]}}